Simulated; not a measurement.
{"formula": "MgHfCo2", "space_group": "Fm-3m", "property": "orbital make-up of the electronic states", "method": {"name": "r²SCAN, with Löwdin's projections of the states", "program": "our DFT code", "known_error": "In our tests on 61 crystals, our DFT code and VASP agreed within 0.05 eV on a centre and 1 point on a share nine times in ten, but another choice of orbitals often changes a share by 10 to 60% of itself, and typically moves a centre by 0.1 eV, or by 0.3 for an early metal's d and 0.7 for a metal's p."}, "notes": ["Our DFT code projects the states on free atoms' orbitals, made orthogonal by Löwdin's method, and our own script averages over energy, so counts and shares are approximate.", "A shell's centre is the mean energy of the middle 80% of its filled states, over all its element's atoms, and its marks are the means around their 10% and 90% points. Its count includes its share of the bonds, so a formally empty shell has one too.", "Energies are from the Fermi level, and states are counted down to −12 eV, or −17 for Hf 5d. A shell may have gaps between its marks, so its centre is a mean and needn't be a level. Weight in a distant band can pull a mark far out, and the centre too.", "Densities of states are of both spins, and are converged to about 5%, except beside narrow peaks and in dips. Those at the Fermi level are averaged over about 0.1 eV, so beside a steep edge they take in its tail.", "The rest of the states lies in shells that aren't named, such as most elements' outer s, or in no orbital, as between the atoms. Most metals' empty p shells aren't projected on, so their neighbours' counts and shares take in part of that weight.", "These states are calculated without spin–orbit coupling, which would split Hf 5d.", "The remaining notes are on the crystal's structure and ground state.", "r²SCAN puts the magnetic metals Cr, Fe and Co too low in energy beside many of their compounds, so one that has been made can seem unstable, most of all where that element is among its competing phases.", "r²SCAN can give a metal moments that are too large, or that the real one lacks, and can choose the wrong order."], "caution": "The crystal's structure or ground state is in some doubt; see the notes after the results.", "structure": {"cell": {"a": 6.162}, "sites": [["Mg", "4a", 0, 0, 0], ["Hf", "4b", 0.5, 0.5, 0.5], ["Co", "8c", 0.25, 0.25, 0.25]], "relaxed_in": "r²SCAN", "starting_structure": "a calculated one from the Alexandria database"}, "values": {"filled_shells": {"Hf 5d": {"electrons_per_atom": 3.5, "centre_eV": -2.08, "lower_mark_eV": -3.9, "upper_mark_eV": -0.6}, "Co 3d": {"electrons_per_atom": 7.9, "centre_eV": -1.7, "lower_mark_eV": -3.1, "upper_mark_eV": -0.7}}, "states_at_the_fermi_level_per_eV_per_atom": 0.37, "mean_states_per_eV_per_atom_in_ranges_from_the_fermi_level": {"−1.5 to 0 eV": 1.58, "−0.3 to 0 eV": 0.42, "0 to 0.3 eV": 0.34, "0 to 1.5 eV": 0.38}, "shares_at_the_fermi_level_percent": {"Co 3d": 37, "Hf 5d": 28, "the rest": 36}, "states_at_the_fermi_level_per_eV_per_atom_of_its_element": {"Hf 5d": 0.4, "Co 3d": 0.27}}, "ground_state": {"method": "r²SCAN", "program": "our DFT code", "energy_above_hull_meV_per_atom": 78, "magnetic_order": "antiferromagnetic"}, "notes_on_the_results": {"notes": ["Within 1.5 eV of the Fermi level the density of states, per eV and atom and averaged over about 0.1 eV, is highest (2.92) at −1.10 eV. It stays above half of that from −1.38 to −0.63 eV. Within 1.5 eV of the Fermi level it is lowest (0.26) at +0.65 eV.", "The remaining notes are on the crystal's structure and ground state.", "In its magnetic order, a distortion strains the crystal by up to 1.7%, which is averaged out in the structure that is given."]}, "run_times": {"this_property": ["Our DFT code, r²SCAN single point with density of states (8 atoms, 384 k-points, 2,475-point k-mesh for the density of states, spin-polarised): 42 s on 16 vCPUs (AMD EPYC)."]}}